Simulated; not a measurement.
{"formula": "CsKInCl3", "space_group": "C2/m", "property": "relaxed structure and formation energy", "method": {"name": "r²SCAN+rVV10", "program": "dft"}, "notes": ["DFT took every step of the relaxation. No distortion of lower symmetry was looked for, except any that an order of spins or orbitals brings, so the crystal may be unstable against one.", "The hull is built from a list of measured and predicted phases of these elements, in the same method. Most of those were relaxed by a learned potential and then loosely by DFT, which in a few left the potential's cell as it was.", "A label such as Cl1 counts that element's sites, in the structure's order.", "The formation energy is relative to bcc Cs, bcc K, fcc In and Cl₂ molecules.", "Our list of phases has no other structure of this formula, so none was compared.", "The gap of a halide in r²SCAN+rVV10 is typically 25 to 35% too narrow, by our tests."], "caution": "Some of these results are doubtful; see the notes after them.", "structure": {"cell": {"a": 19.543, "b": 4.383, "c": 10.151, "beta": 108.32}, "sites": [["Cs", "4i", 0.1583, 0, 0.0722], ["K", "4i", 0.1631, 0, 0.5584], ["In", "4i", 0.5083, 0, 0.3334], ["Cl", "4i", -0.0051, 0, 0.8308], ["Cl", "4i", 0.3495, 0, 0.2182], ["Cl", "4i", 0.326, 0, 0.6566]], "relaxed_in": "r²SCAN+rVV10", "before_relaxation": {"source": "a calculated one from the Alexandria database", "space_group": "C2/m", "cell": {"a": 20.031, "b": 4.748, "c": 10.01, "beta": 103.43}, "sites": [["Cs", "4i", 0.1517, 0, 0.085], ["K", "4i", 0.1764, 0, 0.5842], ["In", "4i", 0.4866, 0, 0.3206], ["Cl", "4i", 0.0046, 0, 0.8254], ["Cl", "4i", 0.3337, 0, 0.1952], ["Cl", "4i", 0.3359, 0, 0.6358]]}}, "values": {"formation_energy_eV_per_atom": -1.799, "energy_above_hull_meV_per_atom": 117, "cohesive_energy_eV_per_atom": 3.18, "band_gap_eV": 1.88, "gap_is_direct": true, "least_direct_gap_eV": 1.88, "density_g_per_cm3": 3.16, "volume_Å3_per_atom": 34.4, "magnetic_order": "none", "dimensions_of_bonding": 3, "is_polar": false, "nearest_neighbours_Å": {"In–Cl": 2.74, "K–Cl": 3.02, "Cs–Cl": 3.36}, "neighbours": {"Cs": "7 Cl at 3.36 to 3.64 Å", "K": "5 Cl (1 at 3.02, 2 at 3.15 and 2 at 3.22 Å) [KCl₅ square pyramid]", "In": "4 Cl (2 at 2.74, 1 at 2.95 and 1 at 3.21 Å) and 1 In at 3.50 Å [InCl₄, all to one side, with angles of 81, 87, 106 and 160°]", "Cl1": "2 In at 2.74 Å (106° apart) and 2 Cs at 3.36 and 3.43 Å", "Cl2": "1 In at 2.95 Å, 2 K at 3.22 Å and 3 Cs (1 at 3.56 and 2 at 3.64 Å)", "Cl3": "3 K (1 at 3.02 and 2 at 3.15 Å), 1 In at 3.21 Å and 2 Cs at 3.46 Å"}, "shortest_distances_of_other_pairs_Å": {"K–In": 3.85}, "lowest_mixture_of_other_formulas": [{"formula": "Cs3InCl6", "space_group": "Pbcm", "share_of_atoms": 0.556, "formation_energy_eV_per_atom": -2.076, "structure_is_by_analogy": true}, {"formula": "KCl", "space_group": "Fm-3m", "share_of_atoms": 0.333, "formation_energy_eV_per_atom": -2.288, "structure_is_from": "the Materials Project"}, {"formula": "In", "share_of_atoms": 0.111}], "energy_above_that_mixture_meV_per_atom": 117}, "notes_on_the_results": {"notes": ["The crystal's relaxation moved far from the starting structure.", "Through its 4 Cl, In shares corners with 2 In (In–Cl–In 106°). That count leaves out Cs and K.", "Started from a learned potential's guess instead, DFT relaxes the crystal into another form, which isn't clearly lower.", "No moments survive from a start with parallel spins.", "The band gap is direct, at the zone-boundary point k = (0.5, 0.5, 0). Here k is in the reciprocal axes of the conventional cell."], "on_the_method": {"known_error": "On compounds with a large volume per atom in our tests, it missed measured formation enthalpies by 0.06 eV per atom and volumes by 1.7% on average. Its competing phases and elements may have used any of our builds. Put on one zero, their energies agreed within 0.13 meV per atom in nine of ten, but about one magnetic run in fifty ended in another state."}}, "run_times": {"relaxation_and_ground_state": ["The learned potential PET-MAD, first guess at the structure, which DFT may not use (12 atoms): 12 s on 4 vCPUs (Intel Xeon).", "r²SCAN+rVV10 single point, 2 runs (12 atoms, 25 k-points, spin-polarised): 13 to 28 s each on 4 vCPUs (Intel Xeon).", "r²SCAN+rVV10 single point (12 atoms, 96 k-points): 8 s on 16 vCPUs (Intel Xeon).", "r²SCAN+rVV10 relaxation, 4 runs (12 atoms): from 14 s (25 k-points, 10 steps) to 31 s (108 k-points, 2 steps) on 16 vCPUs (Intel Xeon), summing to 73 s.", "r²SCAN+rVV10 relaxation (12 atoms, 15 k-points, 2 steps): 12 s on 4 vCPUs (Intel Xeon).", "r²SCAN+rVV10 single point with band energies (12 atoms, 24 k-points, bands at 62 k-points): 7 s on 16 vCPUs (Intel Xeon).", "r²SCAN+rVV10 single point with band energies (12 atoms, 24 k-points, bands at 7 k-points): 15 s on 4 vCPUs (Intel Xeon).", "Together these used 29 vCPU-minutes."]}}